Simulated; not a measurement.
{"material": "amorphous Ge₁₉Si₈Te₆₆Se₇", "family": "selector and phase-change alloys", "design": {"base": "Te", "second": "Ge", "second_percent": 19, "third": "Se", "third_percent": 7, "fourth": "Si", "fourth_percent": 8}, "nominal_atomic_percent": {"Ge": 19.0, "Se": 7.0, "Si": 8.0, "Te": 66.0}, "method": "One cell of this glass, which learned potentials quenched from the melt and DFT then relaxed. One cell's values scatter about the glass's. The melts were cooled under a load, which was chosen to bring six trial glasses near their measured densities. So fast a quench leaves more disorder than a real glass has, and the composition may really crystallise or unmix. The cells were relaxed in r²SCAN+rVV10 at one k-point, without spin, first by VASP and then more tightly by our DFT code, which moved this cell's atoms by up to 2.20 Å. The density, the neighbours, the spectrum and HSE06's levels are our DFT code's, of the cells as it left them. The moduli, the formation energy and any dielectric constant are VASP's, of the cells as VASP had left them. A cell counts as relaxed if no force is over 0.15 eV/Å. A learned potential proposes how the ions follow a strain or a field, and directions in which it slides are pinned. That can leave one cell's modulus a fifth too high. The moduli are Voigt's averages, an upper bound. Neighbours are counted within 0.4 Å of the sum of their covalent radii but not across four-membered rings, and their means are over the atoms. The mean bond length averages each kind of bond's median. The formation energy is from the elements' crystals and molecules, whose runs had their own cutoff and k-meshes, with no correction. The electrons' responses are plain r²SCAN's. The spectrum is our DFT code's, of independent electrons on a 2×2×2 mesh, with the empty bands raised by HSE06's shift. Tauc's line is fitted where α is 100,000 to 400,000 per cm. The index is at 1550 nm, from that spectrum alone. The index leaves out the defects' absorption, below the Tauc gap or under 0.25 eV in r²SCAN. From that cut up to the foot of the range of Tauc's fit, or to 0.2 eV above the cut if that is higher, ε₂ is capped by a curve of Tauc's form, (1 − cut/E)², which is scaled to meet the spectrum there, so that ε₂ falls to zero with no step. That shape is a choice. The cut, and the share of ε₂ that the cap keeps, are the whole glass's. A nearly gapless cell's index can be a fifth from the others'. In plain r²SCAN this cell's gap is 0.53 eV at Γ, but 0.47 eV on the spectrum's mesh, so a gap at Γ overstates its band gap.", "check_against_measurements": {"summary": "Against measurements on chalcogenide films and glasses, this method's mean error, and its root-mean-square error in a change, were: density 3% low and 4% (32 cases, and 1 with no value); Young's modulus 14% low and 20% (32 cases); index 7% high and 11% (18 cases); dielectric constant κ 4% high and 24% (8 cases, and 2 with no value); Tauc gap 22% low and 29% (27 cases). Over amorphous materials of all sorts, they were 1% high and 2% for 50 bond lengths, and 1% high and 13% for 53 coordination numbers. Between like materials the Tauc gap did no better than predicting no change. There were too few cases to judge dielectric constant κ. No formation energy or thermal conductivity was compared. The check didn't have the cap on the spectrum, or our DFT code's relaxation, spectra and levels, so the errors with those are untested.", "properties": {"density": {"bar": "met", "least_change_taken_as_resolved": "10%"}, "Young's modulus": {"bar": "missed, with an error in a change of 20%, against a bar of 13% and 44% for predicting no change", "least_change_taken_as_resolved": "22%"}, "refractive index": {"bar": "missed, with an error in a change of 11%, against a bar of 3.5% and 22% for predicting no change", "least_change_taken_as_resolved": "13%"}, "mean bond length": {"bar": "missed, with an error in a change of 2.7% among films, against a bar of 2% and 22% for predicting no change", "least_change_taken_as_resolved": "4%"}, "mean coordination number": {"bar": "missed, with an error in a change of 13% (15% among films), against a bar of 10% and 69% for predicting no change", "least_change_taken_as_resolved": "17%"}}, "failed": {"Tauc gap, between like materials": "an error in a change of 29%, against a bar of 9% and 24% for predicting no change"}}, "atoms_in_the_cell": {"Ge": 19, "Se": 7, "Si": 8, "Te": 66}, "density_g_per_cm3": 5.111, "youngs_modulus_gpa": null, "mean_coordination": 2.64, "mean_bond_length_angstrom": 2.632, "formation_energy_ev_per_atom": 0.034, "refractive_index": 3.833, "tauc_gap_ev": 0.806, "bulk_modulus_gpa": null, "shear_modulus_gpa": null, "hse06_gap_between_levels_at_gamma_ev": 0.808, "failures": ["It gave no response to a field. As VASP had left it, its gap in r²SCAN is under 0.25 eV, which is too narrow for a finite field."], "structure_from_the_learned_potential": {"cubic_cell_side_angstrom": 14.962, "positions_angstrom": {"Ge": [[14.054, 3.586, 3.685], [0.398, 7.508, 7.572], [4.977, 9.761, 10.15], [1.008, 7.456, 5.134], [3.245, 3.935, 5.667], [3.619, 2.101, 9.549], [13.467, 11.597, 8.421], [7.048, 0.979, 12.127], [3.51, 9.861, 13.985], [14.468, 10.691, 5.072], [13.292, 9.667, 12.015], [13.069, 14.248, 5.238], [12.34, 11.306, 0.274], [3.034, 1.529, 13.236], [5.92, 7.95, 0.87], [12.398, 13.145, 11.914], [8.284, 4.148, 5.754], [12.308, 5.769, 9.461], [5.05, 4.376, 1.15]], "Se": [[2.075, 3.921, 10.34], [14.334, 11.889, 11.33], [7.739, 1.15, 9.83], [6.165, 4.38, 8.863], [4.241, 10.196, 7.933], [7.059, 1.964, 5.623], [3.619, 1.911, 4.13]], "Si": [[6.779, 6.584, 9.237], [0.517, 3.235, 8.801], [9.777, 12.523, 2.782], [4.197, 8.142, 6.902], [5.742, 2.682, 3.936], [12.829, 0.277, 8.546], [4.157, 13.472, 11.201], [8.098, 3.401, 9.635]], "Te": [[6.634, 7.425, 6.845], [3.056, 11.132, 11.559], [11.394, 14.494, 2.692], [1.353, 12.826, 14.488], [14.753, 1.103, 4.017], [8.639, 4.388, 11.845], [4.798, 13.845, 3.629], [1.784, 3.809, 13.462], [2.329, 7.594, 13.49], [8.814, 4.221, 1.485], [1.334, 5.084, 3.971], [9.041, 0.948, 13.8], [13.824, 1.936, 10.206], [2.596, 3.318, 1.15], [5.582, 11.927, 1.674], [9.903, 3.672, 7.925], [10.197, 3.152, 3.917], [5.386, 5.182, 3.709], [12.621, 8.319, 8.538], [10.051, 9.377, 8.902], [11.18, 13.673, 9.666], [14.783, 13.909, 7.702], [14.245, 8.606, 3.537], [14.222, 9.686, 14.577], [3.156, 12.565, 5.372], [5.258, 2.805, 12.625], [10.97, 10.35, 2.271], [2.442, 10.897, 1.239], [6.954, 9.155, 2.975], [12.87, 0.297, 13.38], [6.885, 5.855, 14.534], [10.662, 6.629, 1.163], [14.335, 5.959, 11.359], [5.973, 13.661, 12.875], [10.712, 11.664, 13.225], [1.966, 1.887, 7.264], [11.391, 0.893, 6.586], [6.563, 2.114, 1.592], [9.085, 7.003, 10.314], [7.445, 12.9, 9.037], [2.821, 6.397, 8.009], [3.362, 8.558, 4.567], [13.635, 13.419, 1.255], [12.299, 6.235, 13.686], [13.833, 3.237, 1.131], [7.95, 10.463, 5.936], [5.036, 7.296, 10.93], [14.083, 4.859, 7.496], [6.125, 9.768, 13.981], [12.155, 11.551, 5.813], [2.158, 0.095, 11.133], [11.999, 5.192, 4.312], [0.617, 8.39, 10.994], [14.366, 5.872, 0.479], [10.065, 8.744, 5.348], [2.544, 0.274, 0.523], [8.652, 7.002, 3.701], [3.391, 7.381, 1.233], [8.039, 13.173, 1.074], [9.106, 7.733, 14.115], [0.911, 10.408, 7.238], [11.015, 2.109, 12.27], [0.82, 12.624, 3.724], [8.911, 12.935, 5.116], [4.806, 13.616, 8.776], [7.459, 10.52, 10.461]]}}, "structure_relaxed_by_dft": {"cubic_cell_side_angstrom": 15.092, "positions_angstrom": {"Ge": [[14.112, 3.462, 3.831], [0.309, 7.924, 7.14], [4.773, 9.592, 10.333], [0.934, 7.533, 4.806], [3.257, 4.02, 5.786], [3.728, 2.035, 9.703], [12.73, 11.651, 9.001], [7.044, 1.017, 12.118], [3.652, 9.8, 14.101], [14.702, 10.986, 4.757], [13.353, 9.657, 12.148], [13.605, 14.503, 5.738], [12.445, 11.487, 0.221], [2.964, 1.419, 13.342], [6.193, 8.021, 1.159], [12.358, 13.292, 12.085], [8.341, 4.229, 5.854], [12.58, 5.835, 9.443], [5.066, 4.484, 1.212]], "Se": [[2.171, 3.858, 10.438], [14.182, 11.937, 11.206], [7.837, 1.09, 9.866], [6.089, 4.183, 8.859], [3.67, 10.234, 8.312], [7.187, 2.02, 5.605], [3.679, 2.031, 4.255]], "Si": [[6.417, 6.434, 9.306], [0.626, 3.182, 8.887], [9.744, 12.545, 2.577], [3.867, 8.266, 7.133], [5.821, 2.787, 3.981], [13.035, 0.351, 8.787], [4.327, 13.484, 11.203], [8.119, 3.342, 9.621]], "Te": [[6.294, 7.612, 7.095], [3.111, 11.17, 11.765], [11.207, 14.617, 2.286], [1.39, 12.899, 14.511], [14.977, 0.816, 3.985], [8.75, 4.644, 11.719], [4.973, 14.046, 3.491], [1.776, 3.719, 13.675], [2.233, 7.625, 13.861], [8.819, 4.505, 1.556], [1.27, 5.048, 3.973], [8.931, 1.839, 13.745], [14.158, 1.898, 10.454], [2.655, 3.263, 1.191], [5.702, 12.217, 1.478], [9.979, 3.594, 7.966], [10.228, 3.325, 3.987], [5.47, 5.288, 3.788], [13.151, 8.313, 8.437], [10.824, 9.934, 10.103], [11.193, 13.967, 9.831], [14.911, 13.991, 7.974], [14.414, 8.861, 3.242], [14.352, 9.917, 14.615], [3.44, 12.582, 5.186], [5.142, 2.72, 12.641], [10.898, 10.384, 1.948], [2.566, 10.986, 1.083], [7.329, 9.817, 3.195], [12.841, 0.325, 13.545], [6.903, 5.924, 14.706], [10.722, 6.733, 1.075], [14.498, 5.951, 11.492], [6.191, 13.75, 12.858], [10.691, 11.851, 13.417], [2.066, 1.857, 7.302], [11.761, 1.015, 6.693], [6.614, 2.238, 1.625], [8.774, 6.878, 10.042], [7.121, 12.006, 8.291], [2.302, 6.607, 8.16], [3.358, 8.584, 4.669], [13.624, 13.584, 1.307], [12.465, 6.225, 13.802], [13.872, 3.128, 1.245], [9.854, 10.615, 7.543], [4.706, 7.074, 11.056], [14.241, 4.707, 7.573], [6.267, 9.677, 14.141], [12.481, 12.253, 5.081], [2.268, 15.038, 11.226], [12.179, 5.202, 4.446], [0.582, 8.452, 11.26], [14.511, 5.73, 0.485], [10.883, 8.607, 5.752], [2.693, 0.088, 0.474], [8.777, 7.61, 4.387], [3.541, 7.621, 1.363], [8.087, 13.565, 0.999], [9.158, 7.824, 14.147], [0.785, 10.58, 7.037], [11.206, 2.083, 12.178], [1.148, 12.887, 3.613], [8.532, 11.979, 4.728], [4.828, 13.752, 8.805], [7.195, 10.515, 10.561]]}}, "structure_as_vasp_had_left_it": {"cubic_cell_side_angstrom": 15.024, "positions_angstrom": {"Ge": [[13.969, 3.751, 3.677], [0.534, 7.496, 7.68], [5.127, 9.752, 10.185], [1.032, 7.52, 5.184], [3.069, 3.934, 5.533], [3.681, 2.046, 9.704], [13.54, 11.63, 8.413], [7.051, 1.05, 12.196], [3.483, 9.901, 13.985], [14.617, 10.867, 5.043], [13.363, 9.701, 11.972], [13.116, 14.376, 5.221], [12.423, 11.335, 0.247], [2.933, 1.467, 13.367], [5.9, 8.06, 0.924], [12.441, 13.2, 11.931], [8.19, 4.116, 5.817], [12.479, 5.745, 9.355], [4.876, 4.497, 1.228]], "Se": [[2.108, 3.855, 10.444], [14.392, 11.96, 11.329], [7.769, 1.17, 9.91], [6.159, 4.398, 8.969], [4.263, 10.118, 8.002], [6.941, 1.923, 5.703], [3.522, 1.819, 4.113]], "Si": [[6.851, 6.596, 9.303], [0.63, 3.169, 8.846], [9.867, 12.539, 2.748], [4.31, 8.089, 6.925], [5.649, 2.631, 3.997], [12.89, 0.3, 8.596], [4.215, 13.491, 11.263], [8.108, 3.422, 9.727]], "Te": [[6.785, 7.447, 6.899], [3.144, 11.112, 11.528], [11.508, 14.516, 2.67], [1.306, 12.786, 14.433], [14.774, 1.375, 4.264], [8.691, 4.509, 11.891], [5.069, 13.816, 3.754], [1.652, 3.722, 13.693], [2.309, 7.6, 13.605], [8.768, 4.259, 1.608], [1.208, 5.25, 3.785], [8.999, 1.311, 13.913], [13.908, 1.965, 10.248], [2.514, 3.156, 1.292], [5.646, 12.04, 1.606], [9.879, 3.709, 7.962], [10.174, 3.161, 3.972], [5.239, 5.137, 3.896], [12.702, 8.274, 8.335], [10.212, 9.465, 9.034], [11.188, 13.835, 9.731], [14.829, 13.955, 7.758], [14.379, 8.735, 3.573], [14.278, 9.694, 14.56], [3.277, 12.567, 5.371], [5.149, 2.766, 12.745], [11.04, 10.352, 2.241], [2.474, 10.983, 1.204], [7.009, 9.345, 2.944], [12.875, 0.288, 13.43], [6.916, 5.99, 14.636], [10.756, 6.601, 1.063], [14.412, 5.989, 11.346], [6.112, 13.7, 12.853], [10.757, 11.744, 13.296], [2.085, 1.754, 7.377], [11.405, 0.887, 6.631], [6.539, 2.216, 1.641], [9.178, 7.036, 10.357], [7.418, 12.81, 8.793], [2.948, 6.248, 7.908], [3.419, 8.599, 4.615], [13.772, 13.445, 1.206], [12.257, 6.249, 13.6], [13.552, 3.335, 1.153], [8.127, 10.463, 6.105], [5.072, 7.286, 10.956], [14.35, 4.833, 7.46], [6.107, 9.832, 14.017], [12.269, 11.647, 5.81], [2.169, 0.011, 11.245], [11.924, 5.21, 4.57], [0.668, 8.446, 11.027], [14.348, 5.864, 0.345], [10.145, 8.768, 5.234], [2.556, 0.09, 0.54], [8.588, 7.085, 3.681], [3.377, 7.488, 1.319], [8.121, 13.308, 1.106], [9.074, 7.839, 14.255], [0.918, 10.507, 7.249], [11.096, 2.113, 12.303], [0.948, 12.82, 3.747], [9.054, 12.926, 5.116], [4.774, 13.615, 8.809], [7.62, 10.618, 10.485]]}}, "notes_on_the_results": {"why_null": "Values of youngs_modulus_gpa, bulk_modulus_gpa and shear_modulus_gpa that aren't known to be sound are left out."}, "run_times": ["melt and quench on a learned NEP in LAMMPS, and an anneal on PET-MAD-S 1.6, 6 runs (100 atoms): 650 to 1,450 s each on 4 vCPUs (AMD EPYC, Intel Xeon).", "r²SCAN+rVV10 relaxation in our DFT code, 6 runs (100 atoms): 89 to 646 s each on 8 vCPUs (AMD EPYC, Intel Xeon).", "r²SCAN optical spectrum and HSE06 levels in our DFT code, 6 runs (100 atoms): 129 to 336 s each on 16 vCPUs (AMD EPYC, Intel Xeon)."]}